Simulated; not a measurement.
{"formula": "La3Ir", "space_group": "Pnma", "property": "Raman spectrum", "method": {"name": "harmonic modes at Γ, from force constants by displacements in r²SCAN", "program": "The DFT code, with our own scripts for the modes and their symmetries", "known_error": "In our tests on 8 metals, half of 23 measured Raman lines were met within 2.1%, but three were 13 to 15% off."}, "notes": ["The lines' areas aren't calculated.", "Scattering by magnons is left out.", "The k-points can move a metal's low modes far: in our tests a denser mesh raised one by half in one metal, and made a large imaginary one real in another.", "The values leave out spin–orbit coupling."], "caution": "Some of these results are doubtful; see the notes after them.", "structure": {"cell": {"a": 7.391, "b": 10.252, "c": 6.72}, "sites": [["La", "4c", 0.0483, 0.25, 0.1472], ["La", "8d", 0.1598, 0.0688, 0.6756], ["Ir", "4c", 0.3751, 0.25, 0.9345]], "relaxed_in": "r²SCAN", "starting_structure": "a calculated one from the Materials Project"}, "values": {"lines_allowed_by_symmetry": 24, "strongest_line_cm-1": null, "strongest_line_percent_of_area": null, "strongest_line_efficiency_1e-9_per_cm_per_sr": null, "total_efficiency_1e-9_per_cm_per_sr": null, "lines": [{"frequency_cm-1": 27, "symmetry": "B3g", "kinetic_energy_and_motion": "Ir 86%"}, {"frequency_cm-1": 37, "symmetry": "B1g", "kinetic_energy_and_motion": "La 57%, Ir 43%"}, {"frequency_cm-1": 39, "symmetry": "B2g", "kinetic_energy_and_motion": "Ir 79%, La 21%"}, {"frequency_cm-1": 44, "symmetry": "Ag", "kinetic_energy_and_motion": "La 59%, Ir 41%"}, {"frequency_cm-1": 48, "symmetry": "Ag", "kinetic_energy_and_motion": "La 50%, Ir 50%"}, {"frequency_cm-1": 51, "symmetry": "B1g", "kinetic_energy_and_motion": "La 87%"}, {"frequency_cm-1": 53, "symmetry": "B3g", "kinetic_energy_and_motion": "La 93%"}, {"frequency_cm-1": 58, "symmetry": "Ag", "kinetic_energy_and_motion": "La 93%"}, {"frequency_cm-1": 65, "symmetry": "B2g", "kinetic_energy_and_motion": "La 84%, Ir 16%"}, {"frequency_cm-1": 67, "symmetry": "Ag", "kinetic_energy_and_motion": "La 51%, Ir 49%"}, {"frequency_cm-1": 73, "symmetry": "B3g", "kinetic_energy_and_motion": "La 100%"}, {"frequency_cm-1": 74, "symmetry": "B1g", "kinetic_energy_and_motion": "La 93%"}, {"frequency_cm-1": 77, "symmetry": "Ag", "kinetic_energy_and_motion": "La 80%, Ir 20%"}, {"frequency_cm-1": 81, "symmetry": "B1g", "kinetic_energy_and_motion": "La 99%"}, {"frequency_cm-1": 83, "symmetry": "B2g", "kinetic_energy_and_motion": "La 56%, Ir 44%"}, {"frequency_cm-1": 90, "symmetry": "B2g", "kinetic_energy_and_motion": "La 94%"}, {"frequency_cm-1": 94, "symmetry": "B2g", "kinetic_energy_and_motion": "La 74%, Ir 26%"}, {"frequency_cm-1": 97, "symmetry": "B3g", "kinetic_energy_and_motion": "La 98%"}, {"frequency_cm-1": 101, "symmetry": "B1g", "kinetic_energy_and_motion": "La 64%, Ir 36%"}, {"frequency_cm-1": 105, "symmetry": "Ag", "kinetic_energy_and_motion": "La 69%, Ir 31%"}, {"frequency_cm-1": 106, "symmetry": "B3g", "kinetic_energy_and_motion": "La 95%"}, {"frequency_cm-1": 115, "symmetry": "B2g", "kinetic_energy_and_motion": "La 71%, Ir 29%"}, {"frequency_cm-1": 119, "symmetry": "Ag", "kinetic_energy_and_motion": "La 98%"}, {"frequency_cm-1": 134, "symmetry": "B2g", "kinetic_energy_and_motion": "La 100%"}], "optical_modes_by_where_symmetry_allows_them": {"Raman": "7Ag + 5B1g + 7B2g + 5B3g", "infrared": "6B1u + 4B2u + 6B3u", "neither Raman nor infrared": "5Au"}}, "ground_state": {"method": "r²SCAN", "program": "dft", "energy_above_hull_meV_per_atom": 0, "magnetic_order": "ferromagnetic"}, "notes_on_the_results": {"notes": ["In r²SCAN the crystal has no gap, so any laser would be in resonance.", "A separate calculation of its harmonic spectrum, by frozen waves, found no imaginary mode at its own wavevectors.", "The remaining notes are on the crystal's structure and ground state.", "DFT often gives a metal weak moments that the real one lacks, so this one's may not be real."]}, "run_times": {"this_property": ["r²SCAN finite-difference Γ-point phonons with their ground state (16 atoms, 180 k-points, spin-polarised): 35 min on 16 vCPUs (Intel Xeon)."]}}